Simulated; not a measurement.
{"formula": "Cs2Rb2P2O7", "space_group": "C2/m", "property": "Bader charges", "method": {"name": "r²SCAN, with Bader's analysis of the density", "program": "our DFT code", "known_error": "In our tests on over 100 crystals, our DFT code's and VASP's mean charges of an element differed by 0.01 e in the median, and by about 0.3 e at most, in perchlorates, where our DFT code's match a calculation with all the electrons."}, "notes": ["Sites are numbered by element in the order of the structure's list, and are given only where an element's atoms differ by 0.05 e or more.", "A Bader charge is not an oxidation state: in a salt it's usually smaller, and in an alloy it also counts how the atoms share the space.", "Our own script averages the atoms' charges, and gives any maximum of the density on a bond between two like atoms of a non-metal or metalloid to those atoms.", "The remaining notes are on the crystal's structure and ground state.", "The gap in r²SCAN is typically 20 to 30% too narrow, by our tests."], "structure": {"cell": {"a": 10.681, "b": 6.387, "c": 7.491, "beta": 105.29}, "sites": [["Cs", "4i", 0.3195, 0, 0.2929], ["Rb", "2a", 0, 0, 0], ["Rb", "2c", 0, 0, 0.5], ["P", "4i", 0.3831, 0, 0.8066], ["O", "2b", 0, 0.5, 0], ["O", "4i", 0.2546, 0, 0.8569], ["O", "8j", 0.0929, 0.3016, 0.2932]], "relaxed_in": "r²SCAN", "starting_structure": "a calculated one from the Open Quantum Materials Database"}, "values": {"mean_charges_e": {"Cs": 0.88, "Rb": 0.89, "P": 3.84, "O": -1.6}, "charges_of_unlike_sites_e": {"O1": -1.64, "O2": -1.59, "O3": -1.6}, "mean_basin_volumes_Å3": {"Cs": 33.2, "Rb": 25.4, "P": 3.0, "O": 17.6}}, "ground_state": {"method": "r²SCAN", "program": "our DFT code", "energy_above_hull_meV_per_atom": 1, "magnetic_order": "none"}, "run_times": {"this_property": ["Our DFT code, r²SCAN single point with Bader charges (13 atoms, 180 k-points): 39 s on 4 vCPUs (Intel Xeon)."]}}